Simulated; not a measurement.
{"formula": "Mg2RhGe2", "space_group": "C2/m", "property": "relaxed structure and formation energy", "method": {"name": "r²SCAN", "program": "dft", "known_error": "On alloys and other crystals with few anions or none in our tests, it missed measured formation enthalpies by 0.05 eV per atom and volumes by 1.5% on average. Its competing phases and elements may have used any of our builds. Put on one zero, their energies agreed within 0.13 meV per atom in nine of ten, but about one magnetic run in fifty ended in another state."}, "notes": ["The hull is built from a list of measured and predicted phases of these elements, in the same method. Most of those were relaxed by a learned potential and then loosely by DFT, which in a few left the potential's cell as it was.", "In our tests the cohesive energies of 22 transition metals missed by 0.4 eV per atom on average, and a compound carries its elements' errors in proportion.", "The states at the Fermi level are averaged over about 0.1 eV.", "A label such as Mg1 counts that element's sites, in the structure's order.", "The formation energy is relative to hcp Mg, fcc Rh and diamond Ge.", "Our list of phases has no other structure of this formula, so none was compared."], "values": {"formation_energy_eV_per_atom": -0.433, "energy_above_hull_meV_per_atom": 36, "cohesive_energy_eV_per_atom": 3.76, "band_gap_eV": 0.0, "states_at_fermi_level_per_eV_per_atom": 0.26, "unenhanced_sommerfeld_coefficient_mJ_per_K2_per_mol_of_atoms": 0.62, "density_g_per_cm3": 5.55, "volume_Å3_per_atom": 17.76, "magnetic_order": "none", "dimensions_of_bonding": 3, "is_polar": false, "nearest_neighbours_Å": {"Rh–Ge": 2.41, "Mg–Ge": 2.79, "Mg–Rh": 2.82}, "neighbours": {"Mg1": "4 Rh (1 at 2.82, 2 at 2.92 and 1 at 3.24 Å), 7 Ge at 2.84 to 3.16 Å and 4 Mg (1 at 3.32, 1 at 3.47 and 2 at 3.48 Å)", "Mg2": "6 Ge at 2.79 to 2.95 Å, 2 Rh at 2.95 Å and 4 Mg (1 at 3.32, 1 at 3.41 and 2 at 3.48 Å)", "Rh": "4 Ge (2 at 2.41, 1 at 2.48 and 1 at 2.51 Å) and 6 Mg at 2.82 to 3.24 Å", "Ge1": "3 Rh (2 at 2.41 and 1 at 2.51 Å), 1 Ge at 2.54 Å and 6 Mg at 2.92 to 3.16 Å", "Ge2": "1 Rh at 2.48 Å, 1 Ge at 2.50 Å and 7 Mg at 2.79 to 2.95 Å"}, "shortest_distances_of_other_pairs_Å": {"Rh–Rh": 3.54}, "lowest_mixture_of_other_formulas": [{"formula": "MgRhGe", "space_group": "Pnma", "share_of_atoms": 0.6, "formation_energy_eV_per_atom": -0.605, "structure_is_from": "Alexandria"}, {"formula": "Mg2Ge", "space_group": "Fm-3m", "share_of_atoms": 0.3, "formation_energy_eV_per_atom": -0.351, "structure_is_from": "the Materials Project"}, {"formula": "Ge", "share_of_atoms": 0.1}], "energy_above_that_mixture_meV_per_atom": 36}, "structure": {"cell": {"a": 9.78, "b": 4.095, "c": 9.847, "beta": 115.77}, "sites": [["Mg", "4i", 0.001, 0, 0.1767], ["Mg", "4i", 0.1899, 0, 0.6155], ["Rh", "4i", 0.2807, 0, 0.1572], ["Ge", "4i", 0.3561, 0, 0.9437], ["Ge", "4i", 0.474, 0, 0.6138]], "relaxed_in": "r²SCAN", "before_relaxation": {"source": "a calculated one from the Alexandria database", "space_group": "C2/m", "cell": {"a": 9.812, "b": 4.12, "c": 9.95, "beta": 115.39}, "sites": [["Mg", "4i", 0.0024, 0, 0.1772], ["Mg", "4i", 0.1883, 0, 0.6161], ["Rh", "4i", 0.2831, 0, 0.1618], ["Ge", "4i", 0.3546, 0, 0.9448], ["Ge", "4i", 0.4699, 0, 0.6122]]}}, "notes_on_the_results": {"notes": ["DFT reaches this structure both by itself and after a learned potential has taken the relaxation's first steps. No distortion of lower symmetry was looked for, except any that an order of spins or orbitals brings, so the crystal may be unstable against one.", "The relaxed crystal is itself among the listed phases, one from Alexandria.", "No lower state came from starting with parallel or opposed spins.", "Its electrons could fill whole bands, but these overlap the next by at least 1.96 eV."]}, "run_times": {"relaxation_and_ground_state": ["The learned potential PET-MAD, first guess at the structure, which DFT may not use (10 atoms): 11 s on 4 vCPUs (AMD EPYC).", "r²SCAN single point, 5 runs (10 atoms): from 6 s (200 k-points, light settings) to 17 s (240 k-points, light settings) on 4 vCPUs (AMD EPYC), summing to 68 s.", "r²SCAN single point, 8 runs: from 8 s (10 atoms, 200 k-points, spin-polarised, light settings) to 19 s (20 atoms, 120 k-points, spin-polarised, light settings) on 16 vCPUs (AMD EPYC), summing to 96 s.", "r²SCAN relaxation, 3 runs (10 atoms): from 7 s (100 k-points, 4 steps) to 21 s (240 k-points, 9 steps) on 16 vCPUs (AMD EPYC), summing to 47 s.", "r²SCAN single point with band energies (10 atoms, 288 k-points, bands at 346 k-points): 16 s on 16 vCPUs (AMD EPYC).", "Together these used 48 vCPU-minutes."]}}